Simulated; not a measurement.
{"formula": "Na3Sr2PaS6", "space_group": "C2/m", "property": "relaxed structure and formation energy", "method": {"name": "r²SCAN+rVV10", "program": "dft", "known_error": "On compounds of Pa to Cm in our tests, with or without rVV10, it missed over 50 measured formation enthalpies by 0.07 to 0.08 eV per atom and 147 volumes by 2.2% on average. Its competing phases and elements may have used any of our builds. Put on one zero, their energies agreed within 0.13 meV per atom in nine of ten, but about one magnetic run in fifty ended in another state."}, "notes": ["A learned potential took the relaxation's first steps, and DFT finished it. No distortion of lower symmetry was looked for, except any that an order of spins or orbitals brings, so the crystal may be unstable against one.", "The values with spin–orbit coupling rest on a further run, with no atom moved. All the others leave it out. With Pa to Cm we haven't tested the coupling's effect on the formation energy against measurement, and it can differ much between functionals and between programs.", "The hull is built from a list of measured and predicted phases of these elements, in the same method. Most of those were relaxed by a learned potential and then loosely by DFT, which in a few left the potential's cell as it was.", "In our tests the cohesive energies of Th to Cm missed by up to 1 eV per atom.", "A label such as Na1 counts that element's sites, in the structure's order.", "Our list of phases has no other structure of this formula, so none was compared.", "Few compounds of Pa have been made, so a missing competing phase is likelier than usual.", "Protactinium has no stable isotope, so this crystal is radioactive.", "The gap in r²SCAN+rVV10 is typically 20 to 30% too narrow, by our tests.", "With spin–orbit coupling a gap in r²SCAN+rVV10 is usually too narrow, so it needn't be nearer the real one than the gap without."], "structure": {"cell": {"a": 7.204, "b": 12.478, "c": 6.96, "beta": 110.47}, "sites": [["Na", "2a", 0, 0, 0], ["Na", "4g", 0, 0.3328, 0], ["Sr", "4h", 0, 0.1669, 0.5], ["Pa", "2d", 0, 0.5, 0.5], ["S", "4i", 0.2753, 0, 0.7312], ["S", "8j", 0.2314, 0.3481, 0.7383]], "relaxed_in": "r²SCAN+rVV10", "before_relaxation": {"source": "a calculated one from the Alexandria database", "space_group": "C2/m", "cell": {"a": 7.267, "b": 12.593, "c": 7.081, "beta": 110.28}, "sites": [["Na", "2a", 0, 0, 0], ["Na", "4g", 0, 0.3356, 0], ["Sr", "4h", 0, 0.1672, 0.5], ["Pa", "2d", 0, 0.5, 0.5], ["S", "4i", 0.2745, 0, 0.7269], ["S", "8j", 0.2291, 0.3489, 0.7341]]}}, "values": {"formation_energy_eV_per_atom": -1.956, "energy_above_hull_meV_per_atom": 0, "cohesive_energy_eV_per_atom": 4.67, "band_gap_eV": 2.3, "gap_is_direct": true, "least_direct_gap_eV": 2.3, "density_g_per_cm3": 3.78, "volume_Å3_per_atom": 24.42, "magnetic_order": "none", "formation_energy_with_spin_orbit_eV_per_atom": -1.962, "band_gap_with_spin_orbit_eV": 2.2, "least_direct_gap_with_spin_orbit_eV": 2.2, "dimensions_of_bonding": 3, "is_polar": false, "nearest_neighbours_Å": {"Pa–S": 2.65, "Na–S": 2.86, "Sr–S": 2.94}, "neighbours": {"Na1": "6 S (4 at 2.86 and 2 at 3.17 Å) [NaS₆ octahedron, uneven bonds, angles 83 to 97°]", "Na2": "6 S (2 at 2.87, 2 at 2.89 and 2 at 3.11 Å) [NaS₆ octahedron, angles 82 to 93°]", "Sr": "6 S (2 at 2.94, 2 at 2.95 and 2 at 2.96 Å) [SrS₆ octahedron, angles 79 to 96°]", "Pa": "6 S (2 at 2.65 and 4 at 2.68 Å) [PaS₆ octahedron]", "S1": "1 Pa at 2.65 Å, 3 Na (2 at 2.89 and 1 at 3.17 Å) and 2 Sr at 2.94 Å", "S2": "1 Pa at 2.68 Å, 3 Na (1 at 2.86, 1 at 2.87 and 1 at 3.11 Å) and 2 Sr at 2.95 and 2.96 Å"}, "lowest_mixture_of_other_formulas": [{"formula": "Na3PaS4", "space_group": "P2/c", "share_of_atoms": 0.667, "formation_energy_eV_per_atom": -1.689, "structure_is_by_analogy": true}, {"formula": "SrS", "space_group": "Fm-3m", "share_of_atoms": 0.333, "formation_energy_eV_per_atom": -2.489, "structure_is_from": "the Materials Project"}], "energy_above_that_mixture_meV_per_atom": 0}, "notes_on_the_results": {"notes": ["Through its 6 S, each Na shares edges with 6 Na, 4 Sr and 2 Pa, and corners with 4 Sr and 2 Pa. Through its 6 S, Sr shares edges with 6 Na, 3 Sr and 3 Pa, and corners with 6 Na. Through its 6 S, Pa shares edges with 6 Na and 6 Sr, and corners with 6 Na.", "The formation energy is relative to bcc Na, fcc Sr (ferromagnetic in r²SCAN+rVV10, unlike the real metal; the moments lower that metal by about 8 meV per Sr atom), tetragonal Pa and orthorhombic S₈.", "No moments survive from a start with parallel spins.", "The band gap is direct, at the zone-boundary point k = (0, 1, 0.5). Here k is in the reciprocal axes of the conventional cell."]}, "run_times": {"relaxation_and_ground_state": ["The learned potential PET-MAD, first guess at the structure, which DFT may not use (12 atoms): 11 s on 4 vCPUs (AMD EPYC).", "r²SCAN+rVV10 single point, 2 runs (12 atoms): 10 s (36 k-points, spin-polarised) and 11 s (3×3×3 k-mesh) on 4 vCPUs (AMD EPYC).", "r²SCAN+rVV10 single point (12 atoms, 135 k-points): 8 s on 16 vCPUs (AMD EPYC).", "r²SCAN+rVV10 relaxation (12 atoms, 36 k-points, 5 steps): 10 s on 16 vCPUs (AMD EPYC).", "r²SCAN+rVV10 single point with band energies (12 atoms, 36 k-points, bands at 66 k-points): 8 s on 16 vCPUs (AMD EPYC).", "r²SCAN+rVV10 single point with band energies (12 atoms, 36 k-points, bands at 14 k-points): 8 s on 4 vCPUs (AMD EPYC).", "r²SCAN+rVV10+SOC single point with band energies, 2 runs (12 atoms, 3×3×3 k-mesh): 9 s (bands at 11 k-points) and 11 s (with a search for the band edges over many further k-points) on 16 vCPUs (AMD EPYC).", "Together these used 15 vCPU-minutes."]}}